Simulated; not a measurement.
{"formula": "V7W2Mo2", "space_group": "C2/m", "property": "magnetic ground state among collinear orders", "method": {"name": "r²SCAN", "program": "dft", "known_error": "On metals of V to Ni other than oxides and halides in our tests, it told rightly whether a magnet has a net moment or is an antiferromagnet in 82 of 96, made strong magnets' net moments 14% too large on average, and gave moments to 13 of 22 that have no magnetic order. Its competing phases and elements may have used any of our builds. Put on one zero, their energies agreed within 0.13 meV per atom in nine of ten, but about one magnetic run in fifty ended in another state."}, "notes": ["The moments are spins alone, and a site's is that within a sphere whose radius is about 0.4 of its atom's shortest bond.", "A label such as V1 counts that element's sites, in the structure's order.", "The values with spin–orbit coupling rest on a further run, with no atom moved and the spins started along c. All the others leave it out.", "Moments that are too large can reverse the polarisation's sign, as they do in iron.", "In our tests r²SCAN made most magnetic metals' net moments too large, a few by over half. A weak moment can be several times too large, and even a large one may not be real."], "caution": "Some of these results are doubtful; see the notes after them.", "structure": {"cell": {"a": 12.705, "b": 4.282, "c": 6.655, "beta": 120.68}, "sites": [["V", "2a", 0, 0, 0], ["V", "4i", 0.091, 0, 0.4539], ["V", "4i", 0.1806, 0, 0.9139], ["V", "4i", 0.3625, 0, 0.8147], ["W", "4i", 0.4532, 0, 0.2671], ["Mo", "4i", 0.271, 0, 0.3587]], "relaxed_in": "r²SCAN", "starting_structure": "a calculated one from the Alexandria database"}, "values": {"magnetic_order": "ferromagnetic", "kind_of_order_is_decided_in_this_method": true, "net_moment_μB_per_formula_unit": 1.55, "magnetisation_T": 0.12, "site_moments_μB": {"V1": 0.82, "V2": 0.1, "V3": 0.14, "V4": 0.03}, "spin_polarisation_at_fermi_level_percent": -25, "with_spin_orbit": {"sizes_of_spin_moments_μB": {"V": {"from": 0.02, "to": 0.79}}, "net_spin_moment_μB_per_formula_unit": 1.53}, "without_it_on_the_same_k_points": {"sizes_of_spin_moments_μB": {"V": {"from": 0.02, "to": 0.82}}, "net_spin_moment_μB_per_formula_unit": 1.59}, "list_of_orders": [{"order": "parallel spins", "energy_meV_per_magnetic_atom": 0}, {"order": "spins opposed in all of the V1–V1 pairs at 4.27 Å, all at 6.66 Å and half at 6.71 Å", "energy_meV_per_magnetic_atom": 8.3}, {"order": "spins opposed in half of the V1–V1 pairs at 4.27 Å, half at 6.66 Å and 3/4 at 6.71 Å", "energy_meV_per_magnetic_atom": 11.0}, {"order": "spins opposed in none of the V1–V1 pairs at 4.27 Å, all at 6.66 Å and all at 6.71 Å", "energy_meV_per_magnetic_atom": 12.7}]}, "ground_state": {"method": "r²SCAN", "program": "dft", "energy_above_hull_meV_per_atom": 6}, "notes_on_the_results": {"notes": ["By their coarse meshes of k-points, the list's energies can be several meV off.", "The polarisation is averaged over about 0.1 eV, and is negative since it favours the minority spin.", "This is the lowest state found from 17 collinear starts. The list's distances and energies, per magnetic atom, are from rougher runs with fewer k-points, on the structure relaxed from parallel spins. With the two compared states relaxed and with the full k-points, the best other state lies 10.0 meV per magnetic atom higher. The list leaves out further states, from +18.6 up. The atoms that count as magnetic here are 1/7 of the V."]}}